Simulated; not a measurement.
{"formula": "Na3MoCl6", "space_group": "P-31c", "property": "orbital make-up of the electronic states", "method": {"name": "r²SCAN+U+rVV10 (U = 2.7 eV on Mo), with Löwdin's projections of the states", "program": "our DFT code", "known_error": "In our tests on eleven compounds of Cr to Ni, VASP's U, which acts on other orbitals than our DFT code's, gave the d states 1 to 9 points more of the valence edge, in one made the lowest empty state another band's, and moved the d states' centre up by up to 0.4 eV and the anion's p down by up to 0.6 in the five where those were compared, while another choice of orbitals often changes a share by 10 to 60% of itself."}, "notes": ["Our DFT code projects the states on free atoms' orbitals, made orthogonal by Löwdin's method, and our own script averages over energy, so counts and shares are approximate.", "A shell's centre is the mean energy of the middle 80% of its filled states, over all its element's atoms, and its marks are the means around their 10% and 90% points. Its count includes its share of the bonds, so a formally empty shell has one too.", "Energies are from the valence-band top, and states are counted down to −17 eV. A shell may have gaps between its marks, so its centre is a mean and needn't be a level. Weight in a distant band can pull a mark far out, and the centre too.", "The U lowers the filled states of the shell that it acts on and raises the empty ones, so these figures depend on its size.", "The shares of the highest filled and the lowest empty state are means over any states that are degenerate with them. Those within 0.3 eV can differ, since a flatter band nearby can outweigh that state.", "The rest of the states lies in shells that aren't named, such as most elements' outer s, or in no orbital, as between the atoms. Most metals' empty p shells aren't projected on, so their neighbours' counts and shares take in part of that weight.", "The remaining notes are on the crystal's structure and ground state.", "r²SCAN+U+rVV10 can choose the wrong magnetic order, or give one to a crystal that really has none."], "caution": "The crystal's structure or ground state is in some doubt; see the notes after the results.", "values": {"filled_shells": {"Mo 4d": {"electrons_per_atom": 4.5, "centre_eV": -2.42, "lower_mark_eV": null, "upper_mark_eV": -0.1}, "Cl 3p": {"electrons_per_atom": 5.6, "centre_eV": -2.06, "lower_mark_eV": -3.5, "upper_mark_eV": -1.0}}, "shares_within_0.3_eV_of_the_valence_band_top_percent": {"Cl 3p": 50, "Mo 4d": 47, "the rest": 2}, "shares_within_0.3_eV_of_the_conduction_band_bottom_percent": {"Mo 4d": 61, "Cl 3p": 29, "the rest": 10}, "shares_of_the_highest_filled_state_percent": {"Cl 3p": 53, "Mo 4d": 45, "the rest": 1}, "shares_of_the_lowest_empty_state_percent": {"Mo 4d": 63, "Cl 3p": 27, "the rest": 10}, "other_spins_edge_below_the_valence_band_top_eV": 1.01, "other_spins_edge_above_the_conduction_band_bottom_eV": 0.42, "top_and_bottom_have_opposite_spins": false}, "structure": {"cell": {"a": 6.79, "c": 12.215}, "sites": [["Na", "2a", 0, 0, 0.25], ["Na", "4f", "1/3", "2/3", 0.5377], ["Mo", "2c", "1/3", "2/3", 0.25], ["Cl", "12i", 0.0464, 0.3658, 0.1298]], "relaxed_in": "r²SCAN+U+rVV10 (U = 2.7 eV on Mo)", "starting_structure": "a measured one from the Crystallography Open Database"}, "ground_state": {"method": "r²SCAN+U+rVV10", "program": "our DFT code", "energy_above_hull_meV_per_atom": 0, "magnetic_order": "ferromagnetic", "kind_of_order_is_decided_in_this_method": false}, "notes_on_the_results": {"notes": ["Part of Mo 4d lies far down, among the s bands, which pull its lower mark down to −5.9 eV, so that isn't given as a value.", "The remaining notes are on the crystal's structure and ground state.", "The magnetic order is undecided, since the lowest states are too close to rank with confidence.", "The gap depends on the order: in r²SCAN+U+rVV10 and on the same k-points, another state, with opposed spins and no net moment, has a gap that is 0.19 eV wider.", "The gap in r²SCAN+U+rVV10 may be too narrow, but a U on Mo or W can also open a gap in a crystal that is really a metal."]}, "run_times": {"this_property": ["Our DFT code, r²SCAN+U+rVV10 single point with density of states (20 atoms, 75 k-points, 500-point k-mesh for the density of states, spin-polarised): 58 s on 16 vCPUs (AMD EPYC)."]}}